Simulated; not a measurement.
{"formula": "Ca3Ni2Ge3", "space_group": "Cmcm", "property": "plasma frequency and Fermi velocity", "method": {"name": "r²SCAN", "program": "The DFT code and BoltzTraP2 26.3.1", "known_error": "In our tests on 28 metals, its plasma frequencies missed the measured ones by 13% in the median and were mostly too high, most of all in the magnets Fe and FeSn, at 1.7 and 2.6 times the measured."}, "notes": ["BoltzTraP2 interpolated the bands from 350 irreducible k-points. The sums over the Fermi surface are at 300 K, without spin–orbit coupling. The plasma frequency is Drude's, unscreened. All electrons are taken to have one mean free path λ, which isn't calculated. Correlations that make electrons heavier are left out."], "values": {"plasma_frequency_eV": 3.39, "rms_fermi_velocity_1e5_m_per_s": 3.63, "resistivity_times_mean_free_path_1e-16_ohm_m2": 17.4, "lowest_plasma_frequency_eV": 2.55, "highest_plasma_frequency_eV": 4.57, "resistivity_times_mean_free_path_along_best_axis_1e-16_ohm_m2": 10.3, "resistivity_times_mean_free_path_along_worst_axis_1e-16_ohm_m2": 27.6}, "structure": {"cell": {"a": 4.211, "b": 10.673, "c": 14.119}, "sites": [["Ca", "4c", 0, 0.1332, 0.25], ["Ca", "8f", 0, 0.4213, 0.1097], ["Ni", "8f", 0, 0.2869, 0.5954], ["Ge", "4c", 0, 0.8285, 0.25], ["Ge", "8f", 0, 0.139, 0.0391]], "relaxed_in": "r²SCAN", "starting_structure": "a calculated one from the Alexandria database"}, "ground_state": {"method": "r²SCAN", "program": "dft", "energy_above_hull_meV_per_atom": 36, "magnetic_order": "none"}, "notes_on_the_results": {"notes": ["The plasma frequency is 4.57 eV along a, 2.66 along c and 2.55 along b, with a root mean square of 3.39. On their own k-mesh, these sums have 0.66 states per eV and atom at the Fermi level.", "The resistivity times λ is 10.3 × 10⁻¹⁶ Ω m² along a, 25.4 along c and 27.6 along b, with a harmonic mean of 17.4."]}, "run_times": {"this_property": ["r²SCAN single point with band energies, 5 runs (16 atoms, 180 k-points): from 14 s (bands at 60 k-points) to 50 s (bands at 320 k-points) on 16 vCPUs (AMD EPYC), summing to 3.0 min.", "BoltzTraP2, band interpolation and Boltzmann transport, 3 runs (16 atoms, 9 bands): from 3 s (60 irreducible k-points) to 4 s (134 irreducible k-points) on 4 vCPUs (AMD EPYC), summing to 10 s.", "Together these used 49 vCPU-minutes."]}}